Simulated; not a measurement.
{"formula": "Ba2GdNbO6", "space_group": "Fm-3m", "property": "magnetic ground state among collinear orders", "method": {"name": "r²SCAN", "program": "dft", "known_error": "On compounds whose moments are Gd's in our tests, it told rightly whether a magnet has a net moment or is an antiferromagnet in 74 of 88, and gave a net moment to 14 of the 68 antiferromagnets. Its competing phases and elements may have used one too. Put on one zero, their energies agreed within 0.13 meV per atom in nine of ten, but about one magnetic run in fifty ended in another state."}, "notes": ["The moments are spins alone, and a site's is that within a sphere whose radius is about 0.4 of its atom's shortest bond.", "A measured crystal that otherwise matches it is reported with a distortion to a lower symmetry, which the calculated one lacks.", "In a wide-gap oxide of Ti, V, Nb, Ta, Mo or W, the gap in r²SCAN is typically 0 to 15% below the measured edge of absorption, by our tests."], "caution": "Some of these results are doubtful; see the notes after them.", "structure": {"cell": {"a": 8.521}, "sites": [["Ba", "8c", 0.25, 0.25, 0.25], ["Gd", "4a", 0, 0, 0], ["Nb", "4b", 0.5, 0.5, 0.5], ["O", "24e", 0.2659, 0, 0]], "relaxed_in": "r²SCAN", "starting_structure": "a calculated one from the Materials Project"}, "values": {"magnetic_order": "ferromagnetic", "kind_of_order_is_decided_in_this_method": false, "net_moment_μB_per_formula_unit": 7.0, "magnetisation_T": 0.53, "site_moments_μB": {"Gd": 6.83}, "list_of_orders": [{"order": "parallel spins", "energy_meV_per_magnetic_atom": 0}, {"order": "spins opposed in half of the Gd–Gd pairs at 6.03 Å", "energy_meV_per_magnetic_atom": 0.2}, {"order": "spins opposed in 2/3 of the Gd–Gd pairs at 6.03 Å", "energy_meV_per_magnetic_atom": 0.2}]}, "ground_state": {"method": "r²SCAN", "program": "dft", "energy_above_hull_meV_per_atom": 5}, "notes_on_the_results": {"notes": ["By their coarse meshes of k-points, the list's energies can be several meV off.", "The lowest orders that were compared lie within 1 meV per magnetic atom of each other, so in this method the crystal would order only below about 10 K, if at all, unless other pairs of spins couple more strongly.", "The crystal lies 5 meV per atom above another structure of this formula, a measured one (COD 1528500) in space group I4/m.", "The magnetic order is undecided, since the lowest states are too close to rank with confidence. One of them has opposed spins and no net moment, and the values are for another.", "This is the lowest state found from three collinear starts. The list's distances and energies, per Gd, are from rougher runs with fewer k-points, on the structure relaxed from parallel spins. With the full k-points, and relaxed only where that promised a gain, the best other state lies 0.2 meV per Gd higher. The gap depends on the order: in r²SCAN and on the same k-points, another state, with opposed spins and no net moment, has a gap that is 0.23 eV wider."]}}